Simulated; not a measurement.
{"formula": "Sr5NbN5", "space_group": "Pbcm", "property": "barrier to an ion's migration", "of": {"ion": "Sr", "charge": 2, "mechanism": "interstitial", "path": "the easiest"}, "method": {"name": "r²SCAN in a supercell, on paths from nudged elastic bands in the learned potential PET-MAD", "program": "The DFT code, with UPET 0.3.1 and ASE 3.30 for the paths", "known_error": "For insulators' own interstitials we have compared only four barriers with measurements, and plain r²SCAN was 0.2 to 0.4 eV too low for F in three fluorites, and 0.06 for Ag in AgBr."}, "notes": ["The barrier is the least energy, above the lowest form of one isolated interstitial, at which the hops that were found join into an endless path. The energy to make the interstitial, its binding to other defects, and zero-point motion are left out.", "The supercell has 88 atoms and repeats every 9.7 Å, with the crystal's lattice held. The interstitial is made by adding Sr²⁺, against a uniform background charge, so no polaron goes with it.", "The potential's own figures, the hops' lengths and the size corrections come from structures that the learned potential PET-MAD relaxed and DFT didn't. The potential was trained on r²SCAN, and has no notion of charge.", "Each energy has its own size correction, for the strain between the defect and its periodic copies, which the potential finds in a cell of 264 atoms.", "An element's sites are numbered in the order in which the structure lists them.", "The search follows a limited number of forms and hops, and can miss a lower path.", "Fixed settings of the search for hops, unless a run says otherwise: BFGS relaxes the defect's forms to 0.015 eV/Å or for 150 steps, whichever comes first. Each hop is first relaxed halfway along, in up to 5 of the roomiest ways past the atoms in between. Only hops that may bear on a barrier, and a few more, get a band, by one of those ways. Another way gets one only if its middle lies below that band's top, so a lower way can be missed. A band starts with 5 to 9 images between its ends, and has springs of 1 eV/Å² and the improved tangent. FIRE moves it to 0.3 eV/Å or for 25 steps, and then, with its top image climbing and looser limits for the others, to 0.04 eV/Å or for 80 steps. A band that passes a resting place is split there. A top image that hasn't settled is then moved on its own, by BFGS. A hop is given up if its ends relax to other places, if over 0.12 eV/Å is left on its top image, or if an atom jumps over 2.2 Å between images. In a larger cell BFGS relaxes each form and saddle to 0.01 eV/Å or for 110 steps, with a saddle kept from moving along its unstable mode, or along its band if none is found. It counts as lost there if its fastest atom's distance to one of its 4 nearest neighbours changes by over 0.3 Å. Any band still running 120 minutes into the search is stopped, and so is any relaxation at 180 minutes.", "Fixed settings of the denser bands in PET-MAD: up to 12 hops that still have no saddle, and may decide the easiest path or the barrier that was asked for, get such bands from two starts, and keep the lower. Those have 7 to 35 images between their ends, whatever number the run has set, and springs of 5 eV/Å². FIRE moves them whole for up to 250 steps, and only then do their top images climb, by BFGS. They are given up 220 minutes into the search, and in this potential the search's other two limits on time are 180 minutes longer than usual.", "Fixed settings of DFT's correction of a hop: it takes up to 10 quasi-Newton steps, which start from the potential's force constants and move no atom over 0.2 Å. They end once the next is predicted to change the energy by under 0.02 eV, or 0.06 after the last that is allowed, and that change is added. A saddle whose first forces reach 0.15 eV/Å (rms) is also tested by a step off it, if any step is left.", "The remaining notes are on the crystal's structure and ground state.", "The gap in r²SCAN is typically 20 to 30% too narrow, by our tests."], "values": {"barrier_eV": 0.13, "path_crosses_the_crystal": "along c", "hops_calculated_in_DFT": [{"between": "form A and form A", "atoms_move_in_step": false, "atoms_move_by_Å": [2.12, 1.4, 1.4], "saddle_above_the_lowest_form_eV": 0.13}], "energy_above_the_lowest_form_eV": {"form A": 0.0, "form C": 0.11, "form B": 0.15}, "neighbours_of_the_ion_that_moves_farthest": {"at_the_limiting_saddle": "3 N at 2.52 to 2.61 Å, 1 more N at 3.00 Å and 2 Nb at 3.35 to 3.83 Å", "nearest_other_atom_there": "Sr at 2.76 Å", "nearest_N_there_had_they_not_moved": "2.55 to 2.89 Å"}, "size_correction_in_the_barrier_eV": -0.05, "by_the_learned_potential_alone": {"barrier_eV": 0.11, "energies_along_the_limiting_hop_without_size_correction_eV": [0.0, 0.08, 0.16, 0.13, 0.09, 0.13, 0.15, 0.09, 0.0], "limiting_hop_bows_by_Å": 1.4}}, "structure": {"cell": {"a": 6.456, "b": 17.898, "c": 7.289}, "sites": [["Sr", "4c", 0.0412, 0.25, 0], ["Sr", "4d", 0.1855, 0.0805, 0.25], ["Sr", "4d", 0.495, 0.735, 0.25], ["Sr", "8e", 0.2913, 0.5753, 0.0065], ["Nb", "4d", 0.2783, 0.4069, 0.25], ["N", "4d", -0.0034, 0.4482, 0.25], ["N", "4d", 0.1423, 0.6761, 0.25], ["N", "4d", 0.4746, 0.489, 0.25], ["N", "8e", 0.352, 0.1539, 0.5317]], "relaxed_in": "r²SCAN", "starting_structure": "a measured one from the Crystallography Open Database"}, "ground_state": {"method": "r²SCAN", "program": "dft", "energy_above_hull_meV_per_atom": 0, "magnetic_order": "none"}, "notes_on_the_results": {"notes": ["As the potential relaxes it, without DFT, the interstitial can rest in several forms. Form A is a pair of Sr atoms 2.80 Å apart, in place of one on a site of Sr1. Form B, which is 0.09 eV higher, is at (0.24, 0.83, 0.25), with 4 N at 2.51 to 2.88 Å, 2 Nb at 3.23 to 3.66 Å and 5 Sr at 2.84 to 3.21 Å. Form C, which is 0.10 eV higher, is at (0.20, 0.83, 0.15), with 4 N at 2.54 to 2.85 Å, 2 Nb at 3.48 to 3.63 Å, 3 Sr at 2.75 to 2.95 Å and 2 more Sr at 3.34 to 3.41 Å. Form D, which is 0.85 eV higher, is a pair of Sr atoms 2.91 Å apart, in place of one on a site of Sr4 (2 atoms of N have moved up to 1.6 Å).", "In the potential, and before any correction for the cell's size, the limiting hop has a resting place on the way, 0.07 eV below the saddle.", "On the potential's interstitial and saddle, r²SCAN found forces of 0.08 eV/Å (rms). Relaxing them in r²SCAN moved atoms by up to 0.10 Å. That took 1 step for the interstitial and 1 step for the saddle.", "Of 120 candidate hops, the potential has a finished band for 59. The search dropped 13 of the 120 beforehand, for lying over about 5 eV halfway or for sliding to another resting place. With no correction for the cell's size, it has the limiting hop's top at 0.16 eV. The lowest hops that this calculation left to the potential are one from form A to form C, in which 2 atoms move together, by 1.40 and 1.16 Å, with its top at 0.14 eV; one from form C to form D, in which 3 atoms move together, by 3.15, 2.18 and 1.08 Å, at 0.90 eV; one from form B to form D, in which 3 atoms move together, by 3.15, 2.50 and 1.08 Å, at 0.90 eV. Those with no finished band include one from form C to form B, of 0.76 Å, whose roughly relaxed middle lies at 0.11 eV (though its saddle is probably over 0.15).", "No barrier is given for all three directions, since the search in the learned potential failed to reach the saddle of a hop that may decide the barrier, and a second search, in PET-OMat, gave no sound path either.", "In the supercell the potential has 0.16 eV for the saddle that limits its own easiest path, and on the same structures, with no atom moved, a second potential, PET-OMat, has 0.15 eV."]}, "run_times": {"this_property": ["The learned potential PET-MAD, relaxations and nudged elastic bands for an interstitial's hops, then single points of the smaller cell in PET-OMat (89 atoms, at least 59 paths, minima and saddles relaxed again with 265 atoms): 5.3 h on 16 vCPUs (AMD EPYC).", "The learned potential PET-MAD, finite-difference Hessian to precondition DFT's steps, 4 runs (89 atoms): 65 s to 1.8 min each on 4 vCPUs (Intel Xeon), summing to 5.8 min.", "r²SCAN single point, 8 runs (89 atoms, 1 k-point, charged cell): 45 to 56 s each on 4 vCPUs (AMD EPYC), summing to 6.6 min.", "Together these used 85 vCPU-hours."]}}